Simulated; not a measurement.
{"reaction": "Ni(CO)3(N2) → Ni(CO)2(N2) + CO", "what": "Loss of CO from tricarbonyl(dinitrogen)nickel as a neutral molecule, in the gas", "ligands": {"CO": "carbonyl", "N2": "dinitrogen"}, "about": "Each species is calculated as one uncharged molecule in vacuum, in its lowest form found, whatever its form in a real solid, liquid or vapour. Molecules are chosen to fill series, and some have never been made.", "series": ["Loss of CO from Ni(CO)3Z (Z neutral) as a neutral molecule, in the gas"], "method": {"program": "The DFT code, in Gaussian basis sets, with all electrons and scalar relativity (X2C).", "structures": "Shapes, conformers and spins were searched with the learned potential OrbMol-v2. The lowest few of each spin were then relaxed in PBE0-D3(BJ), which also gave the harmonic vibrations. That used x2c-TZVPPall on C and H, and the energies' basis on other atoms.", "energies": "Single points on those structures, each with a search for lower electronic states, in x2c-TZVPPall (quadruple zeta from K on) with added diffuse functions, and with no counterpoise correction. Open shells are unrestricted, and so is a singlet where that lowers it. Each species has the spin that is lowest in ωB97M-V, which is the main method. ωB97M(2) is a double hybrid.", "CCSD(T)": "On restricted Hartree–Fock orbitals, in x2c-TZVPPall, plus MP2's change on going to x2c-QZVPPall with added diffuse functions. Hf to Hg instead have cc-pwCVTZ-PP and cc-pwCVQZ-PP, with core potentials. The valence is correlated, with any shells just under it, and the rest is frozen. It isn't extrapolated to a complete basis.", "thermal_terms": "An ideal gas at 1 bar, of rigid rotors with PBE0-D3(BJ)'s unscaled harmonic vibrations. The entropy of modes under about 100 cm⁻¹ is damped by Grimme's formula. Only one conformer counts, so entropies and free energies of floppy molecules are rough. All the methods share these terms, and the spin–orbit shift.", "charges_and_bond_orders": "Intrinsic charges and spin populations come from the DFT code's own form of intrinsic atomic orbitals, and bond orders are Wiberg–Mayer indices in similar orbitals.", "spin_orbit_coupling": "Only degenerate radicals' first-order lowering is counted, from their PBE0 orbitals, or for a free atom from the DFT code's built-in PBE atom."}, "check_against_measurements": "On 25 measured binding enthalpies of neutral ligands (mostly CO on transition metals, and amines and ethers on group 13), ωB97M-V is off by a mean of 13 kJ/mol (12%), and misses the marks that were set beforehand. Its changes between like molecules are 52% off, and 23 of the 27 clear ones have the right sign. The other methods' mean errors are PBE0-D3(BJ) 14% (a miss), r²SCAN-D4 17% (a miss), ωB97M(2) 27% (a miss), CCSD(T) 9.9% on 18. CCSD(T)'s leaves out 2 cases with a free Cu atom or opposed spins, withheld by a rule made after this check showed that such values can be far off.", "check_of_the_search": "Of 139 random reactions that were searched again, with 2.5 times the effort and other random starts, 0 of 263 species and 2 of 32 saddles came out over 4 kJ/mol lower. The largest fall in a barrier was 41 kJ/mol (13%). The reaction enthalpies moved by a mean of 0.1 kJ/mol (0.04%). That leaves out 1 whose repeat hadn't ended.", "doubts": ["Some of these results are doubtful; see the notes after them."], "products_less_reactants": {"enthalpy_at_298_K_kJ_per_mol": {"ωB97M-V": 93.2, "PBE0-D3(BJ)": 106.5, "r²SCAN-D4": 129.5, "ωB97M(2)": 146.7, "CCSD(T)": 119.2}, "agreement": "The 5 values agree on its sign. They span 53 kJ/mol, or 57% of ωB97M-V's.", "its_parts_kJ_per_mol": {"ωB97M-V electronic energy": 99.1, "spin–orbit shift": 0.0, "PBE0-D3(BJ) zero-point energy": -8.0, "heating to 298 K": 2.1}, "PBE0-D3(BJ)_entropy_at_298_K_J_per_mol_K": 154, "ωB97M-V_Gibbs_energy_at_1_bar_kJ_per_mol": {"298 K": 47, "500 K": 15, "700 K": -16}, "D3(BJ)_dispersion's_part_of_PBE0's_value_kJ_per_mol": 7.3}, "the_broken_bond_in_PBE0-D3(BJ)": {"ligand": "CO", "distances_Å": {"Ni–C": 1.797}, "bond_order": 0.65, "relaxed_force_constant_N_per_m": 226, "ligand's_intrinsic_charge_e": -0.19, "ligand's_Bader_charge_e": -0.14, "electronic_energy_to_part_the_unrelaxed_fragments_kJ_per_mol": 168, "their_relaxation_afterwards_kJ_per_mol": {"the rest": -55, "the ligand": -1}}, "repeat_with_ωB97M-V's_structures": {"reaction": {"enthalpy_at_298_K_kJ_per_mol": {"ωB97M-V": 93.7, "PBE0-D3(BJ)": 106.3, "r²SCAN-D4": 128.6, "ωB97M(2)": 145.4}, "change_from_the_first_kJ_per_mol": {"ωB97M-V electronic energy": 0.3, "zero-point energy": 0.4}}}, "ceilings_on_the_rate": {"method": "A rough ceiling, as no path was searched: the equilibrium constant, times the rate at which the two products would rejoin if every collision of hard spheres 5 Å across did so, and at most kT/h. A barrier to rejoining, a change of spin or the need to line up makes the real rate lower, perhaps by powers of ten. It's the forward rate alone, in the high-pressure limit, so a small molecule at a reactor's pressure can be far slower, and a surface far faster. The rates aren't checked against measurements, and an error of 10 kJ/mol changes one 8-fold at 300 °C. The methods share their entropies, whose error can be tenfold too, and isn't in the spread.", "200 °C": {"log10_of_the_rate_per_s": {"ωB97M-V": 7.7, "PBE0-D3(BJ)": 6.3, "r²SCAN-D4": 3.7, "ωB97M(2)": 1.8, "CCSD(T)": 4.9}, "spread_across_methods_in_powers_of_ten": 5.9, "in_ωB97M-V": {"set_by": "the products' parting", "ΔH_kJ_per_mol": 92, "log10_of_the_prefactor_of_exp(−ΔH/RT)_per_s": 17.9}}, "300 °C": {"log10_of_the_rate_per_s": {"ωB97M-V": 9.5, "PBE0-D3(BJ)": 8.3, "r²SCAN-D4": 6.2, "ωB97M(2)": 4.7, "CCSD(T)": 7.2}, "spread_across_methods_in_powers_of_ten": 4.9, "in_ωB97M-V": {"set_by": "the products' parting", "ΔH_kJ_per_mol": 91, "log10_of_the_prefactor_of_exp(−ΔH/RT)_per_s": 17.8}}, "400 °C": {"log10_of_the_rate_per_s": {"ωB97M-V": 10.8, "PBE0-D3(BJ)": 9.7, "r²SCAN-D4": 7.9, "ωB97M(2)": 6.6, "CCSD(T)": 8.7}, "spread_across_methods_in_powers_of_ten": 4.1, "in_ωB97M-V": {"set_by": "the products' parting", "ΔH_kJ_per_mol": 90, "log10_of_the_prefactor_of_exp(−ΔH/RT)_per_s": 17.7}}}, "species": [{"species": "Ni(CO)3(N2)", "name": "tricarbonyl(dinitrogen)nickel", "formula": "C3N2NiO3", "spin": "singlet", "starts_relaxed": {"by the learned potential": 16, "by DFT, until clearly higher": 1}, "in_PBE0-D3(BJ)": {"bonds_to_the_centre": [{"ligand": "CO", "count": 3, "distances_Å": {"Ni–C": 1.797}, "bond_order": 0.65, "relaxed_force_constant_N_per_m": 226, "ligand's_intrinsic_charge_e": -0.19}, {"ligand": "N2", "count": 1, "distances_Å": {"Ni–N": 1.919}, "bond_order": 0.29, "relaxed_force_constant_N_per_m": 96, "ligand's_intrinsic_charge_e": -0.06}], "angles_degrees": {"C–Ni–C": [111], "C–Ni–N": [108]}, "centre's_charge_e": {"intrinsic": 0.64, "Bader": 0.53}, "dipole_moment_D": 0.96, "highest_filled_level_eV": -7.37, "orbital_gap_eV": 5.96, "zero_point_energy_kJ_per_mol": 83.4, "entropy_at_298_K_J_per_mol_K": 413, "strongest_harmonic_infrared_bands_[cm⁻¹,km/mol]": [[388, 26], [461, 96], [2135, 2180], [2195, 283], [2408, 157]], "atoms_Å": "Ni 0.000 0.000 0.000; C 0.425 -1.745 -0.061; O 0.759 -2.826 -0.129; C -0.024 0.708 -1.651; O 0.034 1.139 -2.699; C 1.140 0.897 1.061; O 1.915 1.442 1.684; N -1.762 0.158 0.744; N -2.767 0.246 1.168"}}, {"species": "Ni(CO)2(N2)", "name": "dicarbonyl(dinitrogen)nickel", "formula": "C2N2NiO2", "spin": "singlet", "starts_relaxed": {"by the learned potential": 16, "by DFT, until clearly higher": 3}, "in_PBE0-D3(BJ)": {"bonds_to_the_centre": [{"ligand": "CO", "count": 2, "distances_Å": {"Ni–C": 1.768}, "bond_order": 0.76, "relaxed_force_constant_N_per_m": 261, "ligand's_intrinsic_charge_e": -0.18}, {"ligand": "N2", "count": 1, "distances_Å": {"Ni–N": 1.839}, "bond_order": 0.39, "relaxed_force_constant_N_per_m": 156, "ligand's_intrinsic_charge_e": -0.08}], "angles_degrees": {"C–Ni–C": [120], "C–Ni–N": [120]}, "centre's_charge_e": {"intrinsic": 0.45, "Bader": 0.49}, "dipole_moment_D": 1.01, "highest_filled_level_eV": -7.03, "orbital_gap_eV": 4.51, "zero_point_energy_kJ_per_mol": 62.0, "entropy_at_298_K_J_per_mol_K": 369, "strongest_harmonic_infrared_bands_[cm⁻¹,km/mol]": [[468, 46], [499, 60], [2114, 1429], [2168, 613], [2372, 252]], "atoms_Å": "Ni 0.000 0.000 0.000; C 0.790 -1.019 -1.209; O 1.318 -1.609 -2.025; C 0.027 1.758 -0.180; O 0.083 2.879 -0.362; N -0.847 -0.766 1.441; N -1.352 -1.224 2.302"}}, {"species": "CO", "name": "carbon monoxide", "formula": "CO", "smiles": "[C-]#[O+]", "spin": "singlet"}], "notes_on_the_results": {"doubts": ["ωB97M-V's reaction energy is 26 kJ/mol below CCSD(T)'s 125 (both electronic), so the main value is unsure."]}, "run_times": ["search over shapes, conformers and spins, with the learned potential OrbMol-v2, 3 runs (2 to 9 atoms): 11 to 28 s each on 4 vCPUs (AMD EPYC, Intel Xeon).", "PBE0-D3(BJ) relaxations and vibrations, in the DFT code, 3 runs (2 to 9 atoms): 6 to 628 s each on 4 vCPUs (AMD EPYC).", "single points in four functionals, with PBE0's charges and bond orders, in the DFT code, 6 runs (2 to 9 atoms): 9 to 124 s each on 4 vCPUs (AMD EPYC, Intel Xeon).", "CCSD(T) in a triple-zeta basis, and MP2 in a quadruple-zeta one, in the DFT code (9 atoms): 151 s on 16 vCPUs (AMD EPYC).", "CCSD(T) in a triple-zeta basis, and MP2 in a quadruple-zeta one, in the DFT code (7 atoms): 118 s on 8 vCPUs (AMD EPYC).", "CCSD(T) in a triple-zeta basis, and MP2 in a quadruple-zeta one, in the DFT code (2 atoms): 3 s on 4 vCPUs (AMD EPYC).", "PBE0-D3(BJ) single points of the two unrelaxed fragments, in the DFT code (7 atoms): 18 s on 4 vCPUs (AMD EPYC).", "ωB97M-V relaxation and vibrations, in the DFT code, 2 runs (7 to 9 atoms): 337 to 816 s each on 8 vCPUs (AMD EPYC, Intel Xeon).", "ωB97M-V relaxation and vibrations, in the DFT code (2 atoms): 14 s on 4 vCPUs (AMD EPYC)."]}